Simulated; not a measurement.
{"compound": "In(C17H32N3)(Me)2", "formula": "C19H38InN3", "g_per_mol": 423.4, "ligands_with_charges_guessed_from_their_bond_lengths": {"C17H32N3": "CCN(CC)C(=NC1CCCCC1)[N-]C1CCCCC1, bound by 2 N in the start", "Me": "[CH3-], bound by 1 C in the start"}, "crystal": "This packing is hypothetical. The start is the measured structure of Al(C17H32N3)(Me)2 (at 200 K, Han et al., 2016, doi:10.1039/C6RA18367K; COD 7226851), with its Al replaced by In. A real crystal of the compound, if there is one, may pack or join in another way, which would probably make it less volatile. As it's used here, it's in C2/c and is made of molecules, with 2 C19H38InN3 in a primitive cell.", "method": "Plane-wave PAW DFT in VASP 6.6.1, at 520 eV, without spin–orbit coupling. rev-vdW-DF2 relaxed the crystal, with its cell and in its starting symmetry unless a mode at Γ proved clearly unstable, and the free molecule. r²SCAN-D4, r²SCAN+rVV10 and, in all but the dearest crystals, PBE0-D4 are single points on those structures. The compound is taken to stay this crystal and to evaporate whole: melting, other crystal forms, the loss of a ligand and decomposition weren't calculated, so a value doesn't show that it can be sublimed. Each molecule is in a cube that keeps it over 9 Å from its images, with a dipole correction. The crystal's k-mesh is 2×2×2 for its energies, in a primitive cell of 10.2×10.2×12.3 Å, and repeats over at least 10.5 Å for its relaxation. PBE0's exact exchange is cut off at 7 Å in both phases. No larger or smaller molecule was tried in the vapour. Its vibrations weren't calculated, so it has no vapour pressure, and the crystal's stability is untested.", "known_errors": ["In a check against measurements, rev-vdW-DF2 met our marks for enthalpies and temperatures, but missed our mark for changes between like compounds. They're mostly halides, carbonyls, cyclopentadienyls and β-diketonates, with no amide or alkoxide. Some vibrations, single points and gases' shapes were redone after its first scores.", "On 69 measured crystals the enthalpy's mean error was 13% in rev-vdW-DF2, 13% in r²SCAN-D4, 19% in r²SCAN+rVV10 and 11% in PBE0-D4, with biases of +8%, +3%, +17% and +3%. Part of that is the measurements', as two of one compound differ by 13% on average, in the 39 that have several. In rev-vdW-DF2 the change between 92 like pairs was off by 14 kJ/mol (81% of its mean size), with the right sign in 40 of the 53 changes of 10 kJ/mol or more.", "On 29, the kelvins at which a measured pressure is reached were off by 8%, 12%, 8% and 12%, in that order of methods, and the pressures by a mean 1.0, 1.6, 1.0 and 1.7 powers of ten. For the 16 metal-organics, hypothetical packings included, log10 of the calculated pressure over the measured one averaged +1.2, +1.9, +0.1 and +2.4, and 9 M(acac)3's entropies of sublimation were 12 to 20% too high, which r²SCAN+rVV10's high enthalpies offset.", "Hypothetical packings were off by 24% in 25 enthalpies and 15% in 6 temperatures, in rev-vdW-DF2. The worst temperature, ZrBr4's, was off by -44%.", "A second DFT program, our DFT code, repeated 44 early crystals' static energies on the same structures. It differed by a mean 1.5% in r²SCAN+rVV10, but was always lower in rev-vdW-DF2: by 4 to 7% for compounds with carbon, and by up to 18% for halides.", "In small crystals, 680 eV (six tested) or finer grids (five) moved the static energies by 0.6% at most. Another 3 Å on the least vacuum and the mesh's least repeat (eleven) moved them by up to 0.3%, or 2% in SbI3. A larger cell for the vibrations moved six crystals' entropies by up to 1.6%, and their lowest optical modes by up to 7%, but in 39 whose first cell had forces of over 0.04 eV/Å it moved the entropy by up to 6%, and in 17 of those a low mode by 10 to 58%. ", "For a random 30 early molecules of over 35 atoms, a longer search of the gas's shapes, from another seed, gained at most 0.6 kJ/mol (0.3% of the static energy). "], "spin": {"net_unpaired_electrons": "0", "about": "No other spin of the crystal's own molecule was calculated."}, "sublimation": [{"change": "In(C17H32N3)(Me)2, crystal → In(C17H32N3)(Me)2, gas", "static_energy_kJ_per_mol": {"rev-vdW-DF2": 132.2, "r²SCAN-D4": 116.6, "r²SCAN+rVV10": 135.2, "PBE0-D4": 112.0, "range": "23.2 kJ/mol, 19% of their mean size"}, "enthalpy_at_298_K_kJ_per_mol_guessed_as_2RT_less": {"rev-vdW-DF2": 127.2, "r²SCAN-D4": 111.7, "r²SCAN+rVV10": 130.2, "PBE0-D4": 107.0, "range": "23.2 kJ/mol, 19% of their mean size"}}], "parts_of_the_first_static_energy_kJ_per_mol": {"parting_the_rigid_molecules_in_rev-vdW-DF2": 137.1, "their_relaxing_in_the_gas_in_rev-vdW-DF2": -4.9, "the_D4_term_of_r²SCAN-D4": 81.2, "the_D4_term_of_PBE0-D4": 128.7}, "in_rev-vdW-DF2": {"mean_bonds_Å": {"relaxed_crystal": {"In–N": 2.235, "In–C": 2.173}, "gas": {"In–N": 2.25, "In–C": 2.176}}, "crystal": {"density_g_per_cm3": 1.324, "short_contacts_between_molecules_Å": {"H···H": 2.1, "C···H": 2.84, "C···C": 3.5}, "space_group": "C2/c", "hall_symbol": "-C 2yc", "cell_Å_and_degrees": [17.511, 10.482, 12.252, 90.0, 109.177, 90.0], "fractional_sites": "In 0.5000 0.6795 0.2500; N 0.5000 0.2934 0.2500; N 0.9573 0.9955 0.1580; C 0.5650 0.1294 0.1625; C 0.4950 0.2229 0.1449; C 0.7061 0.0399 0.9669; C 0.7284 0.9397 0.0630; C 0.7660 0.0362 0.8997; C 0.8148 0.9603 0.1444; C 0.8530 0.0555 0.9799; C 0.8771 0.9604 0.0805; C 0.5870 0.7641 0.1793; C 0.5000 0.4255 0.2500; H 0.6238 0.1787 0.1956; H 0.5608 0.0850 0.0791; H 0.5643 0.0519 0.2229; H 0.4964 0.2940 0.0796; H 0.4367 0.1714 0.1105; H 0.6436 0.0252 0.9080; H 0.7075 0.1358 0.0057; H 0.7228 0.8434 0.0238; H 0.6857 0.9421 0.1121; H 0.7508 0.1094 0.8312; H 0.7608 0.9429 0.8553; H 0.8185 0.0534 0.1886; H 0.8319 0.8868 0.2128; H 0.8965 0.0485 0.9321; H 0.3590 0.6532 0.0169; H 0.3769 0.3638 0.0432; H 0.6369 0.8088 0.2479; H 0.5582 0.8372 0.1145; H 0.6114 0.6885 0.1380"}, "gas": {"In(C17H32N3)(Me)2": {"search": "The learned potential OrbMol-v2 relaxed 32 shaken starts, with any groups turned, and no other isomer tried. DFT relaxed the shape that it has in the crystal's start, and the potential's lowest. They ended within 0.3 kJ/mol.", "ligand_atoms_at_bonding_distance": "In has 2 C and 2 N", "dipole_D": 2.98, "structure_Å": "In 1.492 -0.741 0.787; N -1.798 0.893 -0.949; N 0.541 0.351 -0.935; N -0.707 -0.269 0.847; C -3.404 0.081 -2.666; C -2.957 3.080 -0.690; C -2.046 0.724 -2.378; C -2.754 1.661 -0.155; C 3.029 3.452 -2.592; C -3.100 -3.417 2.555; C 1.774 3.871 -1.819; C 2.773 2.186 -3.415; C -3.228 -3.148 1.052; C -2.924 -2.111 3.336; C 1.265 2.724 -0.941; C 2.243 1.046 -2.540; C -2.032 -2.343 0.536; C -1.741 -1.296 2.805; C 0.985 1.460 -1.771; C -1.870 -1.020 1.305; C 1.814 -2.838 0.301; C 2.622 0.634 2.039; C -0.671 0.333 -0.354; H -3.495 -0.891 -2.157; H -3.515 -0.084 -3.749; H -4.241 0.717 -2.341; H -3.407 3.083 -1.694; H -1.999 3.621 -0.742; H -3.633 3.636 -0.022; H -1.244 0.079 -2.764; H -1.974 1.689 -2.917; H -2.351 1.707 0.867; H -3.733 1.147 -0.094; H 3.372 4.272 -3.245; H 3.847 3.257 -1.872; H -2.220 -4.065 2.730; H -3.979 -3.970 2.925; H 0.984 4.161 -2.539; H 1.980 4.762 -1.203; H 3.694 1.870 -3.934; H 2.031 2.412 -4.205; H -4.161 -2.583 0.862; H -3.319 -4.097 0.496; H -2.790 -2.319 4.410; H -3.848 -1.509 3.246; H 2.022 2.478 -0.174; H 0.348 3.017 -0.399; H 2.024 0.149 -3.144; H 3.018 0.751 -1.805; H -1.105 -2.933 0.657; H -2.134 -2.130 -0.543; H -1.643 -0.339 3.345; H -0.799 -1.854 2.976; H 0.213 1.725 -2.522; H -2.802 -0.438 1.156; H 1.517 -3.477 1.145; H 2.872 -3.030 0.076; H 1.206 -3.099 -0.576; H 3.530 0.969 1.518; H 2.921 0.151 2.980; H 1.996 1.508 2.265"}}}, "doubts": ["In is larger than Al, and has few and small ligands here, so the real compound may well form bridges, and be far less volatile."], "run_times": ["r²SCAN single point on a molecule, to choose its spin, in VASP (61 atoms): 71 s on 16 vCPUs (AMD EPYC).", "rev-vdW-DF2 relaxation of a crystal and its cell in VASP (122 atoms): 868 s on 16 vCPUs (AMD EPYC).", "single points on a crystal, up to r²SCAN+rVV10, in VASP (122 atoms): 684 s on 16 vCPUs (Intel Xeon).", "single points on a crystal, up to PBE0, in VASP (122 atoms): 5,105 s on 16 vCPUs (AMD EPYC).", "rev-vdW-DF2 single point on a molecule in its crystal's shape, in VASP (61 atoms): 187 s on 16 vCPUs (AMD EPYC).", "a search of a molecule's shapes, with the learned potential OrbMol-v2 (61 atoms): 240 s on 8 vCPUs (AMD EPYC).", "rev-vdW-DF2 relaxation of a molecule in VASP, 2 runs (61 atoms): 861 to 1,315 s each on 16 vCPUs (AMD EPYC, Intel Xeon).", "single points on a molecule, up to r²SCAN+rVV10, in VASP (61 atoms): 653 s on 16 vCPUs (AMD EPYC).", "single points on a molecule, up to PBE0, in VASP (61 atoms): 996 s on 16 vCPUs (Intel Xeon)."]}